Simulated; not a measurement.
{"formula": "Ag2Zn2F7", "space_group": "Fd-3m", "property": "phonon spectrum", "method": {"name": "harmonic phonons by finite displacements in r²SCAN", "program": "Our DFT code for the forces and phonopy 4.13 for the interpolation, with our own scripts for the force constants and sums", "known_error": "In our tests of r²SCAN, 11 of 136 crystals with a measured structure had an imaginary mode, and in 7 crystals whose lowest mode was at 20i to 73i cm⁻¹, VASP's lay within 9 cm⁻¹ of it."}, "notes": ["The force constants are from frozen waves at 3 distinct wavevectors, on a superlattice that is at least 14 Å across. The softest waves were calculated again with more k-points.", "The electrons are smeared by 0.15 eV, which weakens any anomaly that comes from the Fermi surface.", "The zone's boundary is listed only where a wave doubles the cell.", "The k-points can move a metal's low modes far: in our tests a denser mesh raised one by half in one metal, and made a large imaginary one real in another.", "The spectrum is that of this magnetic state, and weak moments that the real metal lacks could hide an instability.", "The dispersion's lines are in the reciprocal axes of the conventional cell, and run from Γ up to the wave that doubles the primitive cell. A point with * is interpolated, which is least sure for the lowest branches, and can make a real mode imaginary.", "A negative frequency is an imaginary one.", "The remaining notes are on the crystal's structure and ground state.", "Without a U, r²SCAN can turn an insulating oxide or halide with moments into a metal.", "r²SCAN can give a metal moments that are too large, or that the real one lacks, and can choose the wrong order."], "caution": "Some of these results are doubtful; see the notes after them.", "values": {"has_imaginary_modes": true, "most_imaginary_frequency_cm-1": -53, "most_imaginary_at": "X", "highest_frequency_cm-1": 512, "optical_frequencies_at_gamma_cm-1": [57, 57, 64, 64, 64, 70, 70, 70, 72, 72, 72, 90, 90, 90, 94, 94, 94, 124, 124, 132, 132, 132, 143, 143, 145, 145, 145, 157, 157, 157, 183, 183, 183, 186, 213, 213, 213, 228, 261, 261, 261, 262, 262, 262, 272, 288, 288, 288, 297, 297, 307, 312, 312, 312, 400, 400, 400, 462, 462, 462, 486, 486, 486], "frequencies_at_zone_boundary_cm-1": {"X": [-53, -53, 48, 48, 59, 59, 69, 69, 82, 82, 96, 96, 97, 97, 100, 100, 107, 107, 111, 111, 113, 113, 125, 125, 128, 128, 150, 150, 164, 164, 178, 178, 187, 187, 195, 195, 213, 213, 226, 226, 230, 230, 239, 239, 246, 246, 265, 265, 266, 266, 284, 284, 291, 291, 348, 348, 365, 365, 399, 399, 446, 446, 461, 461, 512, 512], "L": [29, 41, 41, 46, 46, 56, 56, 72, 73, 73, 85, 85, 94, 94, 95, 95, 98, 100, 112, 112, 117, 117, 124, 143, 146, 146, 149, 150, 156, 156, 171, 172, 172, 183, 191, 198, 198, 204, 208, 233, 233, 241, 241, 243, 255, 255, 258, 269, 269, 273, 284, 290, 290, 298, 317, 357, 357, 383, 383, 413, 435, 435, 461, 497, 502, 502]}, "dispersion_cm-1": {"(ζ, 0, 0)": {"ζ = 0": [0, 0, 0, 57, 57, 64, 64, 64, 70, 70, 70, 72, 72, 72, 90, 90, 90, 94, 94, 94, 123, 123, 132, 132, 132, 143, 143, 145, 145, 145, 157, 157, 157, 183, 183, 183, 186, 213, 213, 213, 228, 261, 261, 261, 262, 262, 262, 272, 288, 288, 288, 297, 297, 307, 312, 312, 312, 400, 400, 400, 462, 462, 462, 486, 486, 486], "ζ = 1/2*": [14, 14, 28, 44, 44, 69, 69, 70, 70, 70, 78, 78, 93, 93, 94, 95, 95, 100, 104, 108, 112, 124, 125, 125, 135, 141, 141, 151, 152, 161, 170, 172, 172, 181, 181, 186, 194, 216, 216, 216, 222, 248, 248, 254, 257, 265, 265, 272, 277, 277, 277, 288, 293, 302, 326, 326, 343, 388, 388, 422, 445, 451, 451, 482, 502, 502], "ζ = 1": [-53, -53, 48, 48, 59, 59, 69, 69, 82, 82, 96, 96, 97, 97, 100, 100, 107, 107, 111, 111, 113, 113, 125, 125, 128, 128, 150, 150, 164, 164, 178, 178, 187, 187, 195, 195, 213, 213, 226, 226, 230, 230, 239, 239, 246, 246, 265, 265, 266, 266, 284, 284, 291, 291, 348, 348, 365, 365, 399, 399, 446, 446, 461, 461, 512, 512]}, "(ζ, ζ, 0)": {"ζ = 0": [0, 0, 0, 57, 57, 64, 64, 64, 70, 70, 70, 72, 72, 72, 90, 90, 90, 94, 94, 94, 123, 123, 132, 132, 132, 143, 143, 145, 145, 145, 157, 157, 157, 183, 183, 183, 186, 213, 213, 213, 228, 261, 261, 261, 262, 262, 262, 272, 288, 288, 288, 297, 297, 307, 312, 312, 312, 400, 400, 400, 462, 462, 462, 486, 486, 486], "ζ = 1/2*": [5, 41, 42, 42, 50, 70, 71, 71, 76, 77, 80, 83, 85, 92, 92, 94, 107, 107, 108, 111, 112, 113, 120, 134, 138, 149, 149, 151, 158, 165, 166, 175, 180, 184, 185, 191, 196, 207, 214, 218, 234, 241, 246, 250, 251, 251, 261, 270, 273, 275, 283, 285, 289, 297, 333, 333, 358, 388, 399, 400, 434, 447, 454, 489, 504, 506], "ζ = 1": [-53, -53, 48, 48, 59, 59, 69, 69, 82, 82, 96, 96, 97, 97, 100, 100, 107, 107, 111, 111, 113, 113, 125, 125, 128, 128, 150, 150, 164, 164, 178, 178, 187, 187, 195, 195, 213, 213, 226, 226, 230, 230, 239, 239, 246, 246, 265, 265, 266, 266, 284, 284, 291, 291, 348, 348, 365, 365, 399, 399, 446, 446, 461, 461, 512, 512]}, "(ζ, ζ, ζ)": {"ζ = 0": [0, 0, 0, 57, 57, 64, 64, 64, 70, 70, 70, 72, 72, 72, 90, 90, 90, 94, 94, 94, 123, 123, 132, 132, 132, 143, 143, 145, 145, 145, 157, 157, 157, 183, 183, 183, 186, 213, 213, 213, 228, 261, 261, 261, 262, 262, 262, 272, 288, 288, 288, 297, 297, 307, 312, 312, 312, 400, 400, 400, 462, 462, 462, 486, 486, 486], "ζ = 1/4*": [27, 27, 40, 40, 46, 63, 65, 65, 72, 77, 77, 84, 84, 84, 84, 93, 96, 96, 100, 117, 117, 122, 122, 125, 141, 142, 142, 145, 157, 157, 168, 172, 172, 180, 180, 183, 186, 209, 219, 221, 221, 252, 254, 254, 262, 262, 262, 272, 278, 278, 286, 291, 291, 303, 314, 332, 332, 396, 396, 406, 446, 446, 461, 492, 496, 496], "ζ = 1/2": [29, 41, 41, 46, 46, 56, 56, 72, 73, 73, 85, 85, 94, 94, 95, 95, 98, 100, 112, 112, 117, 117, 124, 143, 146, 146, 149, 150, 156, 156, 171, 172, 172, 183, 191, 198, 198, 204, 208, 233, 233, 241, 241, 243, 255, 255, 258, 269, 269, 273, 284, 290, 290, 298, 317, 357, 357, 383, 383, 413, 435, 435, 461, 497, 502, 502]}}, "density_of_states": {"bin_width_cm-1": 40, "percent_of_modes": [2, 12, 18, 11, 11, 8, 12, 6, 4, 3, 3, 3, 4], "percent_imaginary": 1.2}, "mean_frequency_cm-1": null, "zero_point_energy_meV_per_atom": null, "vibrational_entropy_J_per_K_mol_atoms": null, "isochoric_heat_capacity_J_per_K_mol_atoms": null}, "structure": {"origin_choice": 2, "cell": {"a": 10.372}, "sites": [["Ag", "16c", 0, 0, 0], ["Zn", "16d", 0.5, 0.5, 0.5], ["F", "8a", 0.125, 0.125, 0.125], ["F", "48f", 0.4193, 0.125, 0.125]], "relaxed_in": "r²SCAN", "starting_structure": "a calculated one from the Alexandria database"}, "ground_state": {"method": "r²SCAN", "program": "our DFT code", "energy_above_hull_meV_per_atom": 11, "magnetic_order": "ferromagnetic"}, "notes_on_the_results": {"notes": ["There are imaginary modes at 1 of the 3 wavevectors that were calculated. The lowest calculated mode is 53i cm⁻¹ at X. It has 85% of its kinetic energy on F and 13% on Zn. F moves furthest. So in r²SCAN the crystal would distort at 0 K, but that functional can invent such a mode in a magnetic metal. In our test it gave a stable ferromagnet (hcp Co) a mode of about 250i cm⁻¹ in two codes, where PBEsol has a real one at 266 cm⁻¹.", "The sums over the modes don't count as values, since they need every mode to be real. With every imaginary mode, which is 1.2% of all, taken as a real one of the same size, the sums over the zone give a mean frequency of 206 cm⁻¹, a zero-point energy of 38.2 meV per atom, and at 298 K an entropy of 31.9 and a heat capacity of 22.5 J/(K·mol of atoms).", "It's calculated as a metal, without LO–TO splitting, so if the real crystal has a gap, the top of each band of modes may be too low.", "The forces are those of its calculated ferromagnetic order at 0 K.", "The remaining notes are on the crystal's structure and ground state.", "The Ag ions lie on a symmetry axis and, by a rough count from the net moment, may have their d level partly filled, and no run started from a Jahn–Teller distortion that alternates from ion to ion. So r²SCAN could have missed a gap that needs such a distortion, or an order of the orbitals or charges.", "The ground state's Fermi level lies about 0.2 eV below a gap of about 2.7 eV, with 2 holes between them for every 22 atoms."]}, "run_times": {"this_property": ["Our DFT code, r²SCAN single point, 34 runs (spin-polarised): from 13 s (22 atoms, 6×6×6 k-mesh) to 6.6 min (44 atoms, 256 k-points) on 16 vCPUs (AMD EPYC), summing to 1.8 h.", "phonopy, phonon spectrum and thermal properties from given force constants (22 atoms): 3 s on 4 vCPUs (AMD EPYC).", "phonopy, phonon density of states from given force constants (22 atoms): 2 s on 4 vCPUs (AMD EPYC).", "phonopy, phonon dispersion from given force constants (22 atoms): 2 s on 4 vCPUs (AMD EPYC).", "Together these used 28 vCPU-hours."]}}